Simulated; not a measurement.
{"formula": "Cs2W3O9(TeO3)", "space_group": "P6_3", "property": "the electronic and static permittivities, Born charges and optical vibrations at Γ", "method": {"name": "the dielectric response, starting from the crystal as relaxed in r²SCAN+D4", "program": "our DFT code", "run_in": "r²SCAN+D4", "as_run": ["Our DFT code calculated the response to a field by perturbation theory in r²SCAN, and the vibrations at Γ from displacements in r²SCAN+D4, for the relaxed crystal."], "by_quantity": ["birefringence: r²SCAN, of the electrons alone, at long wavelengths; in size", "electronic permittivity: r²SCAN", "refractive index: r²SCAN, of the electrons alone, at long wavelengths"], "in_general": "Perturbation theory gives the electronic permittivity and, except in most magnets, the Born charges. Where it can't take the ground state's functional, another stands in. Harmonic vibrations give the ions' part. Against measurements, r²SCAN's electronic permittivity was typically 5% off (HSE06's 2%), at worst 31% high or 66% low, and the top frequency 3%. Across 120 crystals, r²SCAN's static permittivity was typically 4% off below 20, and 21% above. Our DFT code gives the electrons' response and force constants. A repeat uses VASP. Our own scripts take slopes where runs give only forces or Berry phases, impose symmetry and sum rules, find the modes, and apply Gonze and Lee's formulas."}, "notes": ["Our DFT code calculated the response to a field by perturbation theory in r²SCAN, and the vibrations at Γ from displacements in r²SCAN+D4, for the relaxed crystal."], "structure": {"cell": {"a": 7.329, "c": 12.423}, "sites": [["Cs", "2b", "1/3", "2/3", 0], ["Cs", "2b", "1/3", "2/3", 0.3588], ["W", "6c", 0.147, 0.3383, 0.6651], ["Te", "2a", 0, 0, 0.4276], ["O", "6c", 0.0898, 0.5483, 0.6281], ["O", "6c", 0.1219, 0.2483, 0.1742], ["O", "6c", 0.1266, 0.8656, 0.5003], ["O", "6c", 0.1941, 0.3873, 0.8026]], "relaxed_in": "r²SCAN+D4", "starting_structure": "a measured one from the Crystallography Open Database"}, "values": {"electronic_permittivity": "4.14 (in r²SCAN)", "static_permittivity": 21.1, "refractive_index": "2.034 (in r²SCAN)", "birefringence": "0.154 (in r²SCAN)", "lowest_optical_vibration_at_Γ_in_cm⁻¹": 29, "highest_vibration_at_Γ_without_the_longitudinal_shift_in_cm⁻¹": 974, "highest_vibration_at_Γ_with_the_longitudinal_shift_in_cm⁻¹": 974}, "notes_on_the_results": {"notes": ["Electronic permittivity ε∞, with the ions held: 4.34 in the plane of a and b and 3.73 along c, with a mean of 4.14. Well below the gap and above the vibrations, the mean gives a refractive index of 2.034, and the birefringence is 0.154, with the lower index for a field along c.", "Born charges in e, as means over directions, with their range over an element's sites: Cs +1.42 to +1.50, W +7.47, Te +3.69, O −2.95 to −1.85.", "Static permittivity, with the ions free and the cell held: 26.5 in the plane of a and b and 10.1 along c, with a mean of 21.1. Of the 16.9 that the ions add to the mean, 3.37 comes from the vibration at 178 cm⁻¹ (kinetic energy 58% O and 38% W), 2.50 from that at 97 cm⁻¹ (44% W, 35% Te and 17% O) and 2.37 from that at 141 cm⁻¹ (51% W, 37% O and 12% Te). The lowest vibration that adds 0.1 or more is at 46 cm⁻¹ (88% Cs), and adds 0.75. The polar vibrations' mean frequency, weighted by what each adds and taken over inverse squares, is 114 cm⁻¹.", "Optical vibrations at Γ, without the longitudinal shift, run from 29 to 974 cm⁻¹, and number 105. The lowest one's kinetic energy is 46% Cs, 35% W and 13% O, and the highest one's 99% O. With the field that a long polar wave brings, the highest frequency in any direction is 974 cm⁻¹."]}, "run_times": {"this_calculation": ["Our DFT code, r²SCAN+D4 finite-difference Γ-point phonons with their ground state (36 atoms, 32 k-points): 8.0 min on 16 vCPUs (Intel Xeon).", "Our DFT code, r²SCAN DFPT permittivity and Born charges with their ground state (36 atoms, 32 k-points, 32-point k-mesh for the density and further k-points of its own for the field's response): 38 s on 16 vCPUs (AMD EPYC).", "Together these used 2.3 vCPU-hours."]}}